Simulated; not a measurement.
{"formula": "FeP4O12", "space_group": "C2/c", "property": "altermagnetism and spin splitting", "method": {"name": "r²SCAN+U (U = 2.5 eV on Fe)", "program": "dft", "known_error": "Its classing of a given order agreed with a second analysis for all 137 antiferromagnets in our tests, so it is as sure as the calculated order and structure."}, "notes": ["In the calculated order, spins are opposed in all of the Fe–Fe pairs at 5.30 Å and in none at 6.74 Å. The real crystal's pattern can be another.", "The remaining notes are on the crystal's structure and ground state.", "In our tests on oxides, the gap in r²SCAN with a U missed measured ones by 0.5 eV on average, and was about as often too wide as too narrow.", "r²SCAN+U can choose the wrong magnetic order, or give one to a crystal that really has none."], "values": {"is_altermagnet": false, "largest_spin_moment_within_a_sphere_μB": 4.09}, "structure": {"cell": {"a": 8.321, "b": 11.791, "c": 9.202, "beta": 95.61}, "sites": [["Fe", "4e", 0, 0.1115, 0.25], ["P", "8f", 0.0466, 0.3399, 0.4688], ["P", "8f", 0.2422, 0.0435, 0.9975], ["O", "8f", 0.0789, 0.3109, 0.6249], ["O", "8f", 0.0876, 0.2481, 0.3648], ["O", "8f", 0.1296, 0.0054, 0.3785], ["O", "8f", 0.1348, 0.3777, 0.0789], ["O", "8f", 0.1429, 0.4497, 0.4222], ["O", "8f", 0.1727, 0.1095, 0.1138]], "relaxed_in": "r²SCAN+U (U = 2.5 eV on Fe)", "starting_structure": "a calculated one from the Alexandria database"}, "ground_state": {"method": "r²SCAN+U", "program": "dft", "energy_above_hull_meV_per_atom": 104, "magnetic_order": "antiferromagnetic"}, "notes_on_the_results": {"notes": ["It isn't an altermagnet, since a translation takes one spin's atoms to the other's, which makes the two spins' bands the same at every k-point. None of the orders that were searched is one."]}}